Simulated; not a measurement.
{"formula": "W3MoS8", "space_group": "P-6m2", "property": "piezoelectric response", "method": {"name": "r²SCAN+rVV10, from the Berry phases and stresses of strained cells, the Born charges and the vibrations at Γ, at 0 K, with the response to a field in r²SCAN", "program": "dft", "known_error": "In our tests of r²SCAN on three crystals like wurtzite, d₃₃ was 2 to 20% from the measured one, and a soft crystal's coefficients, or those whose electrons' and atoms' parts largely cancel, can be much further off."}, "notes": ["The coefficients are the independent ones of one domain, in Voigt's notation, with x along a and y in the plane of a and b. e is for a held strain, and d for a free crystal.", "The values leave out spin–orbit coupling."], "caution": "Some of these results are doubtful; see the notes after them.", "values": {"largest_longitudinal_e_C_per_m2": 0.04, "largest_longitudinal_d_pC_per_N": 0.2, "largest_shear_d_pC_per_N": 0.5, "size_of_hydrostatic_d_pC_per_N": 0.0, "largest_longitudinal_g_mV_m_per_N": 1.9, "largest_thickness_coupling_k2_percent": 0.0, "largest_shear_thickness_coupling_k2_percent": 0.0, "largest_clamped_film_e31f_C_per_m2": 0.05, "largest_harvesting_figure_GPa": 0.0, "e_C_per_m2": {"e22": -0.04}, "d_pC_per_N": {"d22": -0.2}, "elastic_constants_GPa": {"C11": 250, "C12": 59.9, "C13": 10.1, "C33": 48.9, "C44": 15.8}}, "structure": {"cell": {"a": 3.171, "c": 24.954}, "sites": [["W", "1a", 0, 0, 0], ["W", "2h", "1/3", "2/3", 0.2503], ["Mo", "1b", 0, 0, 0.5], ["S", "2g", 0, 0, 0.1877], ["S", "2g", 0, 0, 0.3129], ["S", "2h", "1/3", "2/3", 0.0626], ["S", "2h", "1/3", "2/3", 0.4376]], "relaxed_in": "r²SCAN+rVV10", "starting_structure": "an ordered model of a disordered alloy, made by putting other elements into a structure from the Materials Project or the Crystallography Open Database and relaxing it with the learned potential PET-OMat"}, "ground_state": {"method": "r²SCAN+rVV10", "program": "dft", "energy_above_hull_meV_per_atom": 0, "magnetic_order": "none"}, "notes_on_the_results": {"notes": ["The longitudinal e is largest in size along the lattice's [1 −1 0], at −0.04 C/m². Of that, −0.03 comes from the electrons with the atoms held, and −0.01 from the atoms' shifts.", "A plate's most nearly longitudinal thickness vibration has a coupling k² of under 0.1%, however the plate is cut. A shear thickness vibration's k² is under 0.1% in any cut.", "In a film that its substrate holds in the plane, the transverse coefficient e₃₁,f, which is the charge on its faces for a stretch in the plane, is up to 0.05 C/m² in size, with the film's normal along the lattice's [1 −1 0]. With that normal, e₃₁,f is +0.05 C/m² for a stretch along (x, y, z) = (0.50, 0.87, 0.00), against 0.00 for one across that. Of the +0.05, +0.04 comes from the electrons with the atoms held, and +0.01 from the atoms' shifts. The harvesting figure e₃₁,f²/ε is under 0.1 GPa.", "In size, the largest longitudinal d is 0.2 pC/N, along the lattice's [1 −1 0]. The largest voltage coefficient g of a plate with electrodes on its faces, which is d over the free crystal's permittivity, both along its normal, is 1.9 mV m/N, along the lattice's [1 −1 0]. The largest shear coefficient of any cut is 0.5 pC/N in size, with the field along a, and the shear in a plane that contains the field. The crystal isn't polar, so an equal pressure on all sides gives no polarisation.", "No total e here reaches 0.1 C/m², and two programs' values can differ by 0.02 C/m², so e and the figures that follow from it are rough.", "The lowest vibration at Γ, at 18 cm⁻¹, is too near zero to tell whether the crystal would distort.", "The remaining notes are on the crystal's structure and ground state.", "At its size, the gap in r²SCAN+rVV10 is typically 20 to 40% too narrow, by our tests, and can be under half the real one."]}, "run_times": {"this_property": ["r²SCAN+rVV10 finite-difference Γ-point phonons with their ground state (12 atoms, 162 k-points): 67 s on 16 vCPUs (AMD EPYC).", "r²SCAN DFPT permittivity and Born charges with their ground state (12 atoms, 162 k-points, 162-point k-mesh for the density and further k-points of its own for the field's response): 30 s on 16 vCPUs (AMD EPYC).", "r²SCAN+rVV10 single point with Berry-phase polarisation, 3 runs (12 atoms, 242 k-points): 57 to 59 s each on 4 vCPUs (AMD EPYC), summing to 2.9 min.", "r²SCAN+rVV10 single point with Berry-phase polarisation, 2 runs (12 atoms, 242 k-points): 35 to 41 s each on 16 vCPUs (AMD EPYC).", "Together these used 58 vCPU-minutes."]}}